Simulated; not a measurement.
{"formula": "NdTa7O19", "space_group": "P-6c2", "property": "band gap", "method": {"name": "HSE06, without phonons or spin–orbit coupling, but for the values that name the coupling", "program": "our DFT code"}, "notes": ["Real 4f levels can lie within the gap, and absorb light below it.", "The remaining notes are on the crystal's structure and ground state.", "Nd is calculated as trivalent, with its 4f electrons held in the core, so their moment and levels are left out. Its PAW file is pslibrary's, regenerated with an added f projector that was set by agreement with VASP.", "The ground state's values with spin–orbit coupling are our DFT code's without it, plus the changes that VASP finds in r²SCAN, since our DFT code can't add it with our PAW files that hold 4f electrons in the core."], "caution": "The crystal's structure or ground state is in some doubt; see the notes after the results.", "structure": {"cell": {"a": 6.232, "c": 19.981}, "sites": [["Nd", "2a", 0, 0, 0], ["Ta", "2c", "1/3", "2/3", 0], ["Ta", "12l", 0.0266, 0.3345, 0.1561], ["O", "4g", 0, 0, 0.1319], ["O", "4h", "1/3", "2/3", 0.1677], ["O", "6k", 0.0431, 0.2896, 0.25], ["O", "12l", 0.0976, 0.3855, 0.057], ["O", "12l", 0.4205, 0.0874, 0.6536]], "relaxed_in": "r²SCAN", "starting_structure": "a measured one from the Crystallography Open Database"}, "values": {"band_gap_eV": 4.77, "gap_type": "direct", "valence_top_at": "K", "conduction_bottom_at": "K", "least_direct_gap_eV": 4.77, "band_gap_with_spin_orbit_eV": 4.61, "least_direct_gap_with_spin_orbit_eV": 4.64}, "ground_state": {"method": "r²SCAN", "program": "our DFT code", "energy_above_hull_meV_per_atom": 0, "band_gap_eV": 3.74, "band_gap_with_spin_orbit_eV": 3.58, "magnetic_order_without_4f_moments": "none"}, "notes_on_the_results": {"notes": ["The gap with spin–orbit coupling is HSE06's, less the 0.16 eV that the coupling takes from the gap in VASP's r²SCAN on this structure. That is only an estimate, and may be too wide, since VASP's band edges weren't searched for. The least direct gap with it is estimated in the same way. The coupling can't be added in our DFT code, since our PAW files with 4f electrons in the core are only scalar-relativistic.", "The remaining notes are on the crystal's structure and ground state.", "Learned potentials relaxed some other structures of this formula and put them higher, and DFT didn't calculate them, so one may still be lower.", "The ground state's band edges weren't searched for again with spin–orbit coupling, so its gap with that may be too wide."], "on_the_method": {"known_error": "In our tests on 35 oxides of early transition metals to which it gave over 4 eV, HSE06's gap was always wider than the measured one, mostly an edge of absorption, by 1.0 eV on average."}}, "run_times": {"this_property": ["Our DFT code, HSE06 single point with band energies (54 atoms, 9 k-points, bands at 4 k-points): 6.3 min on 16 vCPUs (AMD EPYC)."]}}